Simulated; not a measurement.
{"material": "amorphous Ga₀.₉Hf₀.₁O₁.₅₅ on InP", "family": "amorphous insulators on silicon, germanium and other cubic channels", "design": {"channel": "InP", "host": "Ga", "guest": "Hf", "share": 0.1, "nitrogen": 0}, "what": "one periodic stack of amorphous Ga₀.₉Hf₀.₁O₁.₅₅ and InP(001), with two interfaces", "formula": "Ga58Hf6In48O111P40", "method": "A stack is periodic, with two abrupt interfaces on InP(001), and has no native oxide, interlayer, hydrogen or fixed charge. Both of the channel's faces end in In. The insulator has just enough extra anions to take the electrons of the faces' cut bonds. The insulator was melted and quenched between the faces by the learned potential PET-MAD, with every mass set to 25 u, under restraints that keep the channel whole, its back bonds free of anions, the anions apart and the film unpolarised. Then r²SCAN relaxed it for up to about eight steps at one k-point, with the channel's inner planes held, and lined up the two sides by the potentials at their atoms. The insulator's edges are medians over 6 cells of the glass alone, which PET-MAD quenched and r²SCAN relaxed. They are from PBE0 with 1/ε∞ of exact exchange, in one snapshot of PET-MAD's zero-point and 300 K vibrations. The channel's edges are HSE06's at r²SCAN's lattice, with the valence edge raised as spin–orbit coupling raises r²SCAN's. The code is our DFT code, but for the channel's lattice and spin–orbit shift and the glass's ε∞, which are VASP's.", "check_against_measurements": {"summary": "This method failed its check, against internal photoemission from one group on 12 channels and photoemission from seven groups on silicon. Between channels, a change in the insulator's conduction edge over the channel's valence edge was 0.68 eV off (root mean square), where 0.5 was allowed and predicting no change gives 0.70. A change of insulator was 0.69 eV off for electrons, against 0.64, and 0.87 for holes, against 0.92. Without silica, both were about twice as far off as predicting no change. Against internal photoemission, the conduction edges of insulators other than silica lay 0.5 eV too low on silicon, on average, and 0.5 eV too high on germanium. Barriers for holes were 0.7 eV too high on average, and Al₂O₃'s and HfO₂'s on silicon 0.9 to 2.3 eV too high. Nine of the alloy channels weren't compared, SiGe among them. The channel's gap, which the barrier for electrons subtracts, is unchecked, as are the density, the permittivity and the bonds.", "properties": {}}, "caveats": ["The potential feels no long-range field, and it sets where the ions near the interface end up, and so the interface's dipole. Melting eight pairs again in r²SCAN moved their mean barriers by up to 0.7 eV, and the standard errors leave that out.", "A stack has a gap if r²SCAN gives it over 0.3 eV at its one k-point. The others are averaged in, and the mean is unsound if they are the majority.", "By our own rule, a cell is partly crystallised if its cations' strongest Bragg peak is over half a perfect crystal's. Glassy ones have 0.15 to 0.4 of it, and some lie between.", "The hybrid's gaps of these glasses can miss those of real films by about 2 eV either way. Silica's is 9.9 eV against a measured 8.9 (Afanas'ev and Stesmans, 2000)."], "this_stack": {"electron_barrier_ev": 1.134, "hole_barrier_ev": 2.408, "r2scan_gap_at_one_k_point_ev": 1.432}, "mean_of_all_stacks": {"electron_barrier_ev": 0.848, "hole_barrier_ev": 2.694, "percent_with_a_gap": 100.0}, "partly_crystallised": false, "strongest_bragg_peak_of_the_cations": 0.197, "mean_atom_of_the_channel_faces": {"bonds_to_insulator_anions": 2.25, "bonds_to_insulator_cations": 0.438, "bonds_along_the_face": 0.0, "share_with_under_four_bonds": 0.0}, "largest_force_left_ev_angstrom": 0.267, "quench_ps": 14.1, "structure_from_learned_potential": {"lattice_angstrom": [[11.81, 0.0, 0.0], [0.0, 11.81, 0.0], [0.0, 0.0, 32.148]], "sites_fractional": [["In", 0.0396, 0.0196, 0.4715], ["In", 0.2578, 0.27, 0.4622], ["In", 0.0253, 0.523, 0.4563], ["In", 0.2601, 0.7496, 0.4566], ["In", 0.4648, 0.981, 0.4515], ["In", 0.7948, 0.2474, 0.4686], ["In", 0.496, 0.4885, 0.4586], ["In", 0.7365, 0.7162, 0.4598], ["P", 0.1331, 0.3827, 0.4107], ["P", 0.3657, 0.1325, 0.4101], ["P", 0.1322, 0.8826, 0.4164], ["P", 0.3806, 0.6206, 0.4112], ["P", 0.6442, 0.3685, 0.4196], ["P", 0.8951, 0.1194, 0.4167], ["P", 0.6311, 0.8767, 0.4176], ["P", 0.8815, 0.6291, 0.4115], ["In", 0.0026, 0.2521, 0.3686], ["In", 0.2489, 0.0004, 0.366], ["In", 0.0058, 0.7608, 0.3683], ["In", 0.2538, 0.5047, 0.3651], ["In", 0.5078, 0.2544, 0.3697], ["In", 0.7557, 0.0059, 0.3705], ["In", 0.5059, 0.7529, 0.3683], ["In", 0.7518, 0.4973, 0.3684], ["P", 0.125, 0.125, 0.3214], ["P", 0.375, 0.375, 0.3214], ["P", 0.125, 0.625, 0.3214], ["P", 0.375, 0.875, 0.3214], ["P", 0.625, 0.125, 0.3214], ["P", 0.875, 0.375, 0.3214], ["P", 0.625, 0.625, 0.3214], ["P", 0.875, 0.875, 0.3214], ["In", 0.0, 0.0, 0.2755], ["In", 0.25, 0.25, 0.2755], ["In", 0.0, 0.5, 0.2755], ["In", 0.25, 0.75, 0.2755], ["In", 0.5, 0.0, 0.2755], ["In", 0.75, 0.25, 0.2755], ["In", 0.5, 0.5, 0.2755], ["In", 0.75, 0.75, 0.2755], ["P", 0.125, 0.375, 0.2296], ["P", 0.375, 0.125, 0.2296], ["P", 0.125, 0.875, 0.2296], ["P", 0.375, 0.625, 0.2296], ["P", 0.625, 0.375, 0.2296], ["P", 0.875, 0.125, 0.2296], ["P", 0.625, 0.875, 0.2296], ["P", 0.875, 0.625, 0.2296], ["In", 0.0, 0.25, 0.1837], ["In", 0.25, 0.0, 0.1837], ["In", 0.0, 0.75, 0.1837], ["In", 0.25, 0.5, 0.1837], ["In", 0.5, 0.25, 0.1837], ["In", 0.75, 0.0, 0.1837], ["In", 0.5, 0.75, 0.1837], ["In", 0.75, 0.5, 0.1837], ["P", 0.125, 0.125, 0.1378], ["P", 0.375, 0.375, 0.1378], ["P", 0.125, 0.625, 0.1378], ["P", 0.375, 0.875, 0.1378], ["P", 0.625, 0.125, 0.1378], ["P", 0.875, 0.375, 0.1378], ["P", 0.625, 0.625, 0.1378], ["P", 0.875, 0.875, 0.1378], ["In", 0.9955, 0.0027, 0.0923], ["In", 0.2481, 0.2556, 0.0932], ["In", 0.0016, 0.4989, 0.0915], ["In", 0.2566, 0.7453, 0.0885], ["In", 0.5068, 0.9939, 0.0927], ["In", 0.7533, 0.2477, 0.0898], ["In", 0.5022, 0.5024, 0.0883], ["In", 0.7525, 0.7462, 0.0905], ["P", 0.1423, 0.3919, 0.046], ["P", 0.3786, 0.1259, 0.0523], ["P", 0.1124, 0.8681, 0.0486], ["P", 0.3909, 0.634, 0.0381], ["P", 0.6357, 0.3788, 0.0438], ["P", 0.8869, 0.1314, 0.0415], ["P", 0.6397, 0.8805, 0.0451], ["P", 0.87, 0.6136, 0.0427], ["In", 0.013, 0.276, 0.0005], ["In", 0.2242, 0.0273, 0.0144], ["In", 0.0202, 0.7132, 0.0008], ["In", 0.2714, 0.4962, 0.9897], ["In", 0.5136, 0.2393, 0.0059], ["In", 0.7725, 0.9921, 0.9959], ["In", 0.5186, 0.7728, 0.9922], ["In", 0.7468, 0.5076, 0.9875], ["O", 0.5653, 0.2873, 0.8865], ["O", 0.651, 0.1324, 0.4909], ["Ga", 0.2289, 0.5266, 0.7484], ["O", 0.0234, 0.6034, 0.6384], ["Ga", 0.443, 0.4742, 0.644], ["O", 0.9944, 0.6477, 0.9387], ["O", 0.6293, 0.6224, 0.8007], ["Ga", 0.56, 0.8981, 0.8666], ["Ga", 0.8584, 0.3896, 0.6217], ["Ga", 0.1131, 0.2024, 0.7847], ["O", 0.5875, 0.9023, 0.6507], ["O", 0.4645, 0.3228, 0.8067], ["O", 0.3661, 0.8674, 0.488], ["Ga", 0.6212, 0.034, 0.7854], ["O", 0.1666, 0.0043, 0.6186], ["O", 0.656, 0.4916, 0.5312], ["Ga", 0.0224, 0.5, 0.6841], ["Ga", 0.6718, 0.6033, 0.6173], ["O", 0.4499, 0.1694, 0.9511], ["Ga", 0.2006, 0.3423, 0.8937], ["O", 0.307, 0.7612, 0.9191], ["Ga", 0.1563, 0.7037, 0.9244], ["O", 0.6339, 0.4301, 0.7472], ["O", 0.4104, 0.6341, 0.6443], ["O", 0.2505, 0.0432, 0.8902], ["O", 0.72, 0.0985, 0.5775], ["Ga", 0.2983, 0.7103, 0.612], ["Ga", 0.0999, 0.7508, 0.6879], ["O", 0.9804, 0.5034, 0.8724], ["Ga", 0.6793, 0.019, 0.5317], ["Ga", 0.1392, 0.0864, 0.9288], ["O", 0.5471, 0.9711, 0.5648], ["O", 0.8907, 0.2246, 0.7069], ["Ga", 0.8588, 0.0042, 0.7129], ["Ga", 0.1228, 0.9718, 0.7524], ["Hf", 0.3565, 0.1126, 0.7497], ["O", 0.075, 0.2187, 0.5747], ["Ga", 0.0216, 0.9516, 0.6334], ["O", 0.0961, 0.2311, 0.8987], ["O", 0.9942, 0.479, 0.5544], ["Ga", 0.6336, 0.3783, 0.5709], ["O", 0.3964, 0.8932, 0.8653], ["O", 0.6818, 0.4238, 0.9395], ["O", 0.138, 0.8232, 0.7377], ["Ga", 0.555, 0.7503, 0.7845], ["O", 0.4612, 0.4912, 0.7023], ["O", 0.5727, 0.4762, 0.6107], ["O", 0.0177, 0.6384, 0.7161], ["Ga", 0.4265, 0.6452, 0.7034], ["O", 0.2042, 0.9551, 0.9574], ["O", 0.7329, 0.3624, 0.6594], ["O", 0.204, 0.7715, 0.6488], ["O", 0.5303, 0.0495, 0.7384], ["Ga", 0.4641, 0.3927, 0.7521], ["O", 0.0597, 0.3301, 0.7625], ["O", 0.2014, 0.6242, 0.8756], ["O", 0.9725, 0.1583, 0.8204], ["Ga", 0.9423, 0.9109, 0.9084], ["Ga", 0.2771, 0.7885, 0.7682], ["O", 0.693, 0.4655, 0.8512], ["Ga", 0.6351, 0.8524, 0.5922], ["O", 0.5895, 0.6984, 0.5797], ["Hf", 0.0378, 0.3092, 0.5258], ["Ga", 0.0084, 0.2106, 0.6656], ["O", 0.662, 0.8995, 0.9107], ["O", 0.7598, 0.669, 0.8827], ["O", 0.1683, 0.1132, 0.737], ["O", 0.352, 0.8142, 0.5759], ["O", 0.2179, 0.5997, 0.576], ["O", 0.19, 0.9978, 0.5286], ["O", 0.3791, 0.0647, 0.6851], ["O", 0.6035, 0.8886, 0.8082], ["O", 0.9646, 0.9777, 0.7532], ["O", 0.8108, 0.3362, 0.7885], ["Ga", 0.7197, 0.4746, 0.794], ["O", 0.433, 0.0799, 0.8089], ["Ga", 0.7216, 0.4699, 0.7017], ["Ga", 0.8334, 0.5028, 0.5359], ["Ga", 0.96, 0.1853, 0.8785], ["O", 0.8198, 0.5576, 0.6065], ["O", 0.6821, 0.6081, 0.6767], ["Ga", 0.3661, 0.4203, 0.8343], ["Ga", 0.7826, 0.2024, 0.8149], ["O", 0.9026, 0.4074, 0.4893], ["O", 0.7917, 0.3639, 0.5699], ["Ga", 0.9012, 0.7062, 0.6257], ["O", 0.3486, 0.3098, 0.8827], ["Ga", 0.4505, 0.3107, 0.9252], ["O", 0.8737, 0.2125, 0.6258], ["Ga", 0.0629, 0.596, 0.5822], ["Ga", 0.3271, 0.9169, 0.9236], ["O", 0.2263, 0.8024, 0.8257], ["O", 0.6599, 0.6806, 0.9669], ["O", 0.192, 0.3911, 0.512], ["Ga", 0.9785, 0.6273, 0.7712], ["Ga", 0.8859, 0.8021, 0.5335], ["Ga", 0.0731, 0.8295, 0.8413], ["O", 0.4371, 0.546, 0.8594], ["Ga", 0.5113, 0.2099, 0.5048], ["Hf", 0.3516, 0.9553, 0.5452], ["O", 0.3008, 0.9484, 0.7659], ["O", 0.5811, 0.6524, 0.4781], ["O", 0.83, 0.6579, 0.5138], ["O", 0.5371, 0.7455, 0.7247], ["Ga", 0.7066, 0.3514, 0.8921], ["O", 0.8139, 0.2425, 0.8723], ["O", 0.3447, 0.364, 0.6362], ["O", 0.9913, 0.7035, 0.8237], ["Ga", 0.0102, 0.493, 0.9323], ["Ga", 0.7529, 0.2037, 0.6666], ["O", 0.4599, 0.9213, 0.9557], ["Ga", 0.5519, 0.0484, 0.9363], ["O", 0.406, 0.7346, 0.7972], ["O", 0.3516, 0.4835, 0.7777], ["O", 0.1613, 0.4401, 0.9362], ["Ga", 0.7308, 0.7688, 0.9271], ["O", 0.5336, 0.733, 0.8727], ["Ga", 0.2626, 0.3296, 0.6823], ["Ga", 0.5521, 0.6159, 0.5326], ["Ga", 0.5547, 0.0435, 0.6817], ["Ga", 0.9277, 0.0044, 0.8081], ["Hf", 0.2856, 0.9988, 0.8316], ["Ga", 0.8689, 0.1361, 0.5751], ["O", 0.9245, 0.3979, 0.9643], ["O", 0.1805, 0.6543, 0.9796], ["O", 0.7823, 0.8617, 0.7179], ["O", 0.4294, 0.0791, 0.5064], ["O", 0.1756, 0.4564, 0.7006], ["O", 0.6539, 0.1035, 0.974], ["Ga", 0.5307, 0.1234, 0.5947], ["Ga", 0.5077, 0.1935, 0.8431], ["O", 0.1173, 0.5631, 0.7856], ["O", 0.9745, 0.8205, 0.6583], ["O", 0.9155, 0.904, 0.8512], ["O", 0.6308, 0.178, 0.8087], ["Ga", 0.8773, 0.6156, 0.8526], ["O", 0.9317, 0.8941, 0.4927], ["O", 0.1642, 0.6181, 0.4871], ["O", 0.4126, 0.5467, 0.5187], ["O", 0.9752, 0.0497, 0.6732], ["O", 0.8528, 0.565, 0.7968], ["O", 0.8977, 0.193, 0.5218], ["O", 0.7391, 0.8739, 0.545], ["O", 0.7859, 0.0562, 0.7893], ["O", 0.2884, 0.6674, 0.7282], ["O", 0.7508, 0.7677, 0.6273], ["Hf", 0.3591, 0.7098, 0.8604], ["O", 0.5446, 0.0596, 0.8788], ["Ga", 0.1149, 0.5352, 0.8423], ["O", 0.8782, 0.4696, 0.717], ["O", 0.1059, 0.1909, 0.4851], ["O", 0.4287, 0.3214, 0.4793], ["Ga", 0.279, 0.0944, 0.6431], ["O", 0.4102, 0.3896, 0.9719], ["O", 0.0784, 0.8308, 0.8995], ["Ga", 0.2562, 0.5319, 0.5242], ["O", 0.9808, 0.0613, 0.9149], ["O", 0.9756, 0.7353, 0.5748], ["O", 0.9658, 0.0069, 0.5814], ["O", 0.1059, 0.9712, 0.8133], ["Ga", 0.1124, 0.0701, 0.5689], ["O", 0.1734, 0.2116, 0.6609], ["O", 0.2017, 0.407, 0.841], ["O", 0.5859, 0.1636, 0.6457], ["O", 0.7272, 0.0713, 0.6937], ["Hf", 0.6719, 0.7871, 0.6864], ["Ga", 0.9139, 0.3347, 0.7462], ["O", 0.9962, 0.3758, 0.6493], ["O", 0.5432, 0.2547, 0.5598], ["O", 0.3617, 0.2806, 0.7266], ["O", 0.2467, 0.1598, 0.8073], ["O", 0.3729, 0.0859, 0.5948], ["O", 0.8547, 0.8615, 0.9527], ["Ga", 0.6011, 0.5977, 0.8582], ["O", 0.1348, 0.1582, 0.9805]]}, "structure_after_r2scan": {"lattice_angstrom": [[11.81, 0.0, 0.0], [0.0, 11.81, 0.0], [0.0, 0.0, 32.148]], "sites_fractional": [["In", 0.024, 0.9926, 0.4691], ["In", 0.2449, 0.2634, 0.4584], ["In", 0.016, 0.5296, 0.452], ["In", 0.2705, 0.7307, 0.4631], ["In", 0.4575, 0.9867, 0.4533], ["In", 0.765, 0.2242, 0.465], ["In", 0.5017, 0.4856, 0.4591], ["In", 0.7253, 0.7279, 0.4611], ["P", 0.1247, 0.3844, 0.4102], ["P", 0.3601, 0.1308, 0.4087], ["P", 0.1376, 0.8669, 0.4185], ["P", 0.3825, 0.613, 0.4116], ["P", 0.6429, 0.3635, 0.4188], ["P", 0.89, 0.1099, 0.4169], ["P", 0.622, 0.8815, 0.4178], ["P", 0.8681, 0.6362, 0.4118], ["In", 0.9982, 0.2481, 0.3686], ["In", 0.2432, 0.9936, 0.3664], ["In", 0.0042, 0.7584, 0.3685], ["In", 0.2524, 0.5026, 0.365], ["In", 0.5041, 0.2516, 0.3686], ["In", 0.7518, 0.0014, 0.3694], ["In", 0.5026, 0.7512, 0.3686], ["In", 0.7516, 0.4974, 0.368], ["P", 0.125, 0.125, 0.3214], ["P", 0.375, 0.375, 0.3214], ["P", 0.125, 0.625, 0.3214], ["P", 0.375, 0.875, 0.3214], ["P", 0.625, 0.125, 0.3214], ["P", 0.875, 0.375, 0.3214], ["P", 0.625, 0.625, 0.3214], ["P", 0.875, 0.875, 0.3214], ["In", 0.0, 0.0, 0.2755], ["In", 0.25, 0.25, 0.2755], ["In", 0.0, 0.5, 0.2755], ["In", 0.25, 0.75, 0.2755], ["In", 0.5, 0.0, 0.2755], ["In", 0.75, 0.25, 0.2755], ["In", 0.5, 0.5, 0.2755], ["In", 0.75, 0.75, 0.2755], ["P", 0.125, 0.375, 0.2296], ["P", 0.375, 0.125, 0.2296], ["P", 0.125, 0.875, 0.2296], ["P", 0.375, 0.625, 0.2296], ["P", 0.625, 0.375, 0.2296], ["P", 0.875, 0.125, 0.2296], ["P", 0.625, 0.875, 0.2296], ["P", 0.875, 0.625, 0.2296], ["In", 0.0, 0.25, 0.1837], ["In", 0.25, 0.0, 0.1837], ["In", 0.0, 0.75, 0.1837], ["In", 0.25, 0.5, 0.1837], ["In", 0.5, 0.25, 0.1837], ["In", 0.75, 0.0, 0.1837], ["In", 0.5, 0.75, 0.1837], ["In", 0.75, 0.5, 0.1837], ["P", 0.125, 0.125, 0.1378], ["P", 0.375, 0.375, 0.1378], ["P", 0.125, 0.625, 0.1378], ["P", 0.375, 0.875, 0.1378], ["P", 0.625, 0.125, 0.1378], ["P", 0.875, 0.375, 0.1378], ["P", 0.625, 0.625, 0.1378], ["P", 0.875, 0.875, 0.1378], ["In", 0.9935, 0.004, 0.0919], ["In", 0.2454, 0.258, 0.0933], ["In", 0.9978, 0.5019, 0.0919], ["In", 0.2517, 0.7487, 0.0897], ["In", 0.5033, 0.9962, 0.0935], ["In", 0.7507, 0.2486, 0.0905], ["In", 0.4969, 0.5076, 0.0877], ["In", 0.7469, 0.7498, 0.0906], ["P", 0.1384, 0.3955, 0.0465], ["P", 0.3698, 0.1224, 0.0527], ["P", 0.1111, 0.8711, 0.0479], ["P", 0.3772, 0.6364, 0.039], ["P", 0.6263, 0.3722, 0.0434], ["P", 0.8784, 0.1302, 0.0407], ["P", 0.6262, 0.8797, 0.0451], ["P", 0.8595, 0.6113, 0.0438], ["In", 0.0084, 0.2766, 0.0033], ["In", 0.2199, 0.0299, 0.0101], ["In", 0.0132, 0.7119, 0.0049], ["In", 0.2555, 0.504, 0.9884], ["In", 0.5115, 0.2231, 0.0068], ["In", 0.7527, 0.9954, 0.9965], ["In", 0.487, 0.7843, 0.9931], ["In", 0.7561, 0.4758, 0.9912], ["O", 0.5405, 0.2979, 0.889], ["O", 0.6203, 0.1276, 0.4929], ["Ga", 0.1942, 0.5323, 0.75], ["O", 0.9944, 0.6163, 0.6443], ["Ga", 0.4049, 0.4861, 0.6438], ["O", 0.9747, 0.6514, 0.9422], ["O", 0.5963, 0.6339, 0.7979], ["Ga", 0.5201, 0.9142, 0.8629], ["Ga", 0.8323, 0.4092, 0.6169], ["Ga", 0.0768, 0.2149, 0.7821], ["O", 0.5486, 0.9139, 0.6506], ["O", 0.4402, 0.3304, 0.8068], ["O", 0.3603, 0.8714, 0.4894], ["Ga", 0.5918, 0.0436, 0.7808], ["O", 0.1222, 0.0023, 0.621], ["O", 0.5439, 0.4875, 0.5241], ["Ga", 0.9844, 0.5067, 0.6875], ["Ga", 0.6342, 0.6136, 0.6192], ["O", 0.4268, 0.1767, 0.9532], ["Ga", 0.1735, 0.3432, 0.8932], ["O", 0.2747, 0.7709, 0.9169], ["Ga", 0.1258, 0.7113, 0.9238], ["O", 0.5961, 0.436, 0.7448], ["O", 0.3746, 0.6455, 0.6445], ["O", 0.2142, 0.0513, 0.8885], ["O", 0.7058, 0.1167, 0.5825], ["Ga", 0.2622, 0.7237, 0.6134], ["Ga", 0.0619, 0.7535, 0.6886], ["O", 0.9494, 0.5136, 0.8738], ["Ga", 0.6514, 0.0339, 0.5394], ["Ga", 0.1062, 0.0914, 0.9282], ["O", 0.5129, 0.9892, 0.5676], ["O", 0.879, 0.2203, 0.7146], ["Ga", 0.8159, 0.0525, 0.716], ["Ga", 0.0863, 0.9802, 0.7507], ["Hf", 0.3208, 0.1224, 0.7479], ["O", 0.0321, 0.2015, 0.5715], ["Ga", 0.9739, 0.956, 0.6346], ["O", 0.0633, 0.237, 0.8972], ["O", 0.9548, 0.4752, 0.5691], ["Ga", 0.5844, 0.3969, 0.567], ["O", 0.3589, 0.9021, 0.8628], ["O", 0.6984, 0.4576, 0.9337], ["O", 0.1006, 0.8301, 0.7377], ["Ga", 0.5188, 0.7617, 0.7835], ["O", 0.4189, 0.4999, 0.702], ["O", 0.5352, 0.4874, 0.611], ["O", 0.9796, 0.6441, 0.7193], ["Ga", 0.3895, 0.6549, 0.7034], ["O", 0.1689, 0.9572, 0.9555], ["O", 0.6987, 0.3677, 0.6535], ["O", 0.1711, 0.7813, 0.6518], ["O", 0.4961, 0.0684, 0.7361], ["Ga", 0.4304, 0.4003, 0.7511], ["O", 0.0207, 0.3499, 0.7692], ["O", 0.1692, 0.6308, 0.8753], ["O", 0.926, 0.164, 0.8197], ["Ga", 0.9066, 0.9204, 0.906], ["Ga", 0.2395, 0.797, 0.7672], ["O", 0.6554, 0.4771, 0.8487], ["Ga", 0.5976, 0.8604, 0.594], ["O", 0.5561, 0.7076, 0.579], ["Hf", 0.0241, 0.3035, 0.5214], ["Ga", 0.9685, 0.2232, 0.6656], ["O", 0.6186, 0.9197, 0.908], ["O", 0.7229, 0.6866, 0.8795], ["O", 0.1293, 0.1243, 0.7357], ["O", 0.3196, 0.8279, 0.5783], ["O", 0.1808, 0.6113, 0.5795], ["O", 0.1527, 0.9834, 0.5267], ["O", 0.3389, 0.0742, 0.6837], ["O", 0.5682, 0.9022, 0.8055], ["O", 0.9295, 0.9851, 0.7492], ["O", 0.768, 0.3444, 0.7875], ["Ga", 0.6825, 0.4853, 0.7914], ["O", 0.3959, 0.0924, 0.8068], ["Ga", 0.6832, 0.4711, 0.6977], ["Ga", 0.8334, 0.508, 0.5323], ["Ga", 0.9258, 0.1916, 0.8783], ["O", 0.7859, 0.5709, 0.617], ["O", 0.6372, 0.6157, 0.6786], ["Ga", 0.3389, 0.427, 0.8345], ["Ga", 0.755, 0.2106, 0.8142], ["O", 0.9121, 0.4242, 0.491], ["O", 0.7417, 0.4056, 0.5641], ["Ga", 0.8624, 0.7119, 0.6299], ["O", 0.3227, 0.3115, 0.8826], ["Ga", 0.4219, 0.3154, 0.9267], ["O", 0.8459, 0.2372, 0.6207], ["Ga", 0.029, 0.6025, 0.5887], ["Ga", 0.2936, 0.9258, 0.921], ["O", 0.1888, 0.8088, 0.8243], ["O", 0.6146, 0.7048, 0.9625], ["O", 0.1663, 0.4014, 0.5185], ["Ga", 0.9455, 0.6366, 0.774], ["Ga", 0.8524, 0.8086, 0.5379], ["Ga", 0.0377, 0.8391, 0.8398], ["O", 0.4059, 0.5562, 0.8583], ["Ga", 0.4834, 0.2154, 0.5035], ["Hf", 0.3191, 0.9587, 0.5426], ["O", 0.2623, 0.9587, 0.7642], ["O", 0.5666, 0.6674, 0.4784], ["O", 0.7996, 0.6577, 0.5179], ["O", 0.496, 0.7591, 0.724], ["Ga", 0.6789, 0.3675, 0.8905], ["O", 0.7834, 0.2545, 0.8721], ["O", 0.3072, 0.3751, 0.6353], ["O", 0.9488, 0.7175, 0.824], ["Ga", 0.9875, 0.4975, 0.9328], ["Ga", 0.6972, 0.2069, 0.6443], ["O", 0.4195, 0.9343, 0.9577], ["Ga", 0.5222, 0.0493, 0.9355], ["O", 0.3698, 0.7455, 0.7958], ["O", 0.3182, 0.4871, 0.7783], ["O", 0.1366, 0.4417, 0.9357], ["Ga", 0.6881, 0.7859, 0.924], ["O", 0.4993, 0.7472, 0.8682], ["Ga", 0.2256, 0.3384, 0.6813], ["Ga", 0.5023, 0.6412, 0.5297], ["Ga", 0.5224, 0.0577, 0.6796], ["Ga", 0.8902, 0.011, 0.8036], ["Hf", 0.2503, 0.0115, 0.8297], ["Ga", 0.858, 0.1467, 0.5728], ["O", 0.9145, 0.3991, 0.9687], ["O", 0.1671, 0.6593, 0.9785], ["O", 0.7244, 0.8977, 0.7192], ["O", 0.3917, 0.0914, 0.5066], ["O", 0.1382, 0.4605, 0.703], ["O", 0.6267, 0.1015, 0.9748], ["Ga", 0.4627, 0.1378, 0.5923], ["Ga", 0.476, 0.2025, 0.8442], ["O", 0.0869, 0.5766, 0.788], ["O", 0.9341, 0.826, 0.6617], ["O", 0.8749, 0.9212, 0.8492], ["O", 0.6068, 0.1669, 0.8161], ["Ga", 0.8412, 0.6213, 0.8532], ["O", 0.8967, 0.8825, 0.492], ["O", 0.1323, 0.6263, 0.4871], ["O", 0.3504, 0.6215, 0.5152], ["O", 0.9249, 0.0655, 0.6685], ["O", 0.8207, 0.5676, 0.7976], ["O", 0.8647, 0.2108, 0.5194], ["O", 0.7071, 0.8862, 0.5496], ["O", 0.7534, 0.0737, 0.7768], ["O", 0.2513, 0.6722, 0.7289], ["O", 0.7119, 0.7775, 0.6295], ["Hf", 0.324, 0.7178, 0.8585], ["O", 0.4906, 0.0717, 0.8795], ["Ga", 0.0848, 0.537, 0.8433], ["O", 0.8365, 0.4733, 0.7169], ["O", 0.0931, 0.19, 0.4838], ["O", 0.4084, 0.3278, 0.4766], ["Ga", 0.2313, 0.0979, 0.6438], ["O", 0.393, 0.4088, 0.9694], ["O", 0.0397, 0.8365, 0.8978], ["Ga", 0.2167, 0.5466, 0.5271], ["O", 0.9474, 0.0694, 0.9156], ["O", 0.9389, 0.7393, 0.5791], ["O", 0.9282, 0.999, 0.5793], ["O", 0.0691, 0.9808, 0.8118], ["Ga", 0.0785, 0.0535, 0.5685], ["O", 0.1348, 0.2211, 0.6599], ["O", 0.1746, 0.4118, 0.8415], ["O", 0.5323, 0.1751, 0.6402], ["O", 0.687, 0.1031, 0.686], ["Hf", 0.6336, 0.8026, 0.6879], ["Ga", 0.8784, 0.3444, 0.748], ["O", 0.9601, 0.3862, 0.6524], ["O", 0.5116, 0.2584, 0.5587], ["O", 0.3255, 0.2896, 0.7257], ["O", 0.2084, 0.1712, 0.8057], ["O", 0.3138, 0.0936, 0.592], ["O", 0.8134, 0.8746, 0.9484], ["Ga", 0.5707, 0.6123, 0.8563], ["O", 0.1268, 0.1651, 0.9787]]}, "definitions": "The barrier for holes is the channel's valence edge less the insulator's, and that for electrons is the insulator's conduction edge less the channel's. By our own rule, the glass's valence edge passes over one filled level for every 20 anions, which in oxides usually puts it 0.2 to 0.7 eV under the highest, and with nitrogen can put it further. Its conduction edge passes over up to as many empty levels that are spread over fewer than ten atoms.", "run_times": ["r²SCAN and HSE06 on the channel's crystal in our DFT code (8 atoms): 28 s on 16 vCPUs (AMD EPYC).", "melt, quench and vibrations of the glass with PET-MAD, 6 runs (120 atoms): 2,593 to 2,874 s each on 4 vCPUs (AMD EPYC).", "r²SCAN relaxation of the glass in our DFT code, 6 runs (120 atoms): 208 to 909 s each on 16 vCPUs (AMD EPYC, Intel Xeon).", "levels of the glass in our DFT code, once with HSE06 and twice with dielectric-dependent PBE0, 6 runs (120 atoms): 415 to 1,217 s each on 16 vCPUs (AMD EPYC, Intel Xeon).", "melt and quench of the insulator on the channel with PET-MAD, 10 runs (263 atoms): 613 to 1,457 s each on 16 vCPUs (AMD EPYC, Intel Xeon).", "r²SCAN relaxation of the stack in our DFT code, 10 runs (263 atoms): 248 to 883 s each on 16 vCPUs (AMD EPYC, Intel Xeon)."]}